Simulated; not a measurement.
{"subject": "Diffusion of one Ni adatom on Ru(0001) under 1.5% of biaxial tension", "series": ["Adatoms on Ru(0001) under 1.5% of biaxial tension, in which the adatom changes", "Ni adatoms on Ru(0001), under strain, in which the biaxial strain changes"], "substrate": "The cell has Ru₆₄ and one adatom, in 10.95 × 10.95 Å at 60°, and is 21.9 Å high. It was cut from the hcp crystal (a = 2.697 Å in r²SCAN+rVV10, and r²SCAN+rVV10's c/a of 1.577), with close-packed rows along x, and its lowest 32 atoms are held. The clean slab was relaxed in each semilocal method, also from one random shake, which found nothing lower by over 0.02 eV. No other reconstruction was tried, whatever the real face does.", "method": {"r²SCAN+rVV10": "Plane-wave PAW in the DFT code, with a cutoff of 510 eV (the middle of a smooth one), 3 × 3 k-points centred on Γ, Gaussian smearing of 0.15 eV extrapolated to zero, and a dipole correction. Spin is collinear, with a free moment. Each site and saddle is converged to 0.03 eV/Å on DFT's own forces, and each saddle's DFT curvature along its path is negative or nearly zero, unless a doubt says otherwise. Forces had an SCF tolerance of 1e-6 eV an atom, which is looser than the default. Each energy had the default, and the program's search for lower electronic states.", "PBEsol": "Converged in the same way at its own lattice constant (-0.2%), with a cutoff of 420 eV. Its points began at r²SCAN+rVV10's, and it had no search of its own for other sites or paths.", "RPBE": "Converged in the same way at its own lattice constant (+1.4%), with a cutoff of 420 eV. Its points began at r²SCAN+rVV10's, and it had no search of its own for other sites or paths.", "search": "The learned potential PET-OMat-S v1.0.0, corrected to this case's 12 r²SCAN+rVV10 points, proposed the structures. From 6 unlike places it found 2 sites and traced 2 paths between sites, and 4 exchanges with one surface atom, of which DFT followed the lowest if it came within about 0.6 eV of the hops. Every energy here is DFT's, but which sites a saddle joins, and the stability of each point in other directions, rest on that corrected potential. An exchange that DFT didn't follow can still end far below the adatom's lowest site.", "left_out": "The energies have no zero-point or thermal part, and no spin–orbit coupling. The cell is neutral, and the surface has no defects but those named."}, "known_errors": ["No measurement on a strained, capped, alloyed or partly covered metal was compared. Against 87 measured barriers on flat faces, mostly of metals, r²SCAN+rVV10's median error is 26% (0.08 eV), more often too high than too low, which misses our mark of 20%. Between cases that share an adatom or a substrate and differ by over 0.1 eV, it has the right order in 169 of 186 pairs, with a mean error of 47% of the mean difference. The measurements have errors too, and those of different laboratories sometimes differ severalfold. On the 67 that all three have, the median errors are 25% in r²SCAN+rVV10, 26% in PBEsol and 19% in RPBE.", "Against 26 measured adsorption energies of metal atoms, nearly all on metals, r²SCAN+rVV10's median error is 26% (0.53 eV; always guessing the measured median gives 15%), and it binds too strongly in 21. That misses our mark of 10%.", "A harder search from other starts, begun on another potential, was made for 24 random cases of this sort. It changed none of 31 barriers by over 0.03 eV, and 2 more had a value in only one of the searches. Rearranged structures are only met by chance, and it met one over 0.1 eV below the usual search's lowest in 1 of those cases. In one its lowest site was 1.6 eV (20%) higher.", "In 15 random cases on flat metals, two more layers with a finer k-mesh and more vacuum changed barriers by a mean of 0.01 eV (2% of their mean size) and at most 0.03 eV, and adsorption energies by a mean of 0.04 eV (1% or less of their mean size) and at most 0.14 eV. In 1 case the larger cell gave no barrier. In one more the two cells' lowest sites were unlike structures, 2.8 eV apart.", "In 11 random cases on flat metals, a wider cell changed barriers by a mean of 0.01 eV (3% of their mean size) and at most 0.07 eV, and adsorption energies by a mean of 0.04 eV (1% of their mean size) and at most 0.11 eV. In one more the two cells' lowest sites were unlike structures, 1.1 eV apart."], "meanings": "An adsorption energy is from the clean slab and the free atom, and is negative where the atom binds. A barrier for hopping is the highest saddle on the lowest route that was found from the adatom's lowest site to a copy of it, less that site's energy. A structure counts as rearranged, and not as a site, if an atom of the slab has left its place, or if the adatom lies over 2 Å below where it would touch the slab from above (by covalent radii).", "energies_eV": {"barrier for hopping, in the easiest direction": {"r²SCAN+rVV10": 0.305, "PBEsol": 0.331, "RPBE": 0.285}, "adsorption energy": {"r²SCAN+rVV10": -4.13, "PBEsol": -4.809, "RPBE": -3.661}}, "agreement_between_methods": ["The barrier for hopping spans 0.046 eV among these 3 methods, or 15% of their mean size.", "The adsorption energy spans 1.148 eV among these 3 methods, or 27% of their mean size.", "They agree on the sign of each energy that more than one of them gives."], "rates_per_second": {"about": "At 25, 100, 250 and 400 °C, for crossing one copy of that saddle from the site that its barrier counts from, by transition-state theory with no tunnelling or recrossing. Every method takes r²SCAN+rVV10's prefactors, which treat the adatom alone, on a held slab, as a quantum harmonic oscillator. The prefactors haven't been checked against measurements, and an error of 0.1 eV in a barrier changes a rate 49-fold at 25 °C and 5.6-fold at 400 °C.", "hopping, in the easiest direction": {"prefactor": "3.9e12, 3.9e12, 3.9e12, 3.9e12 (from vibrations of 3.9, 3.9 and 6.3 THz at the site, and 4.0 and 6.0 THz across the saddle)", "r²SCAN+rVV10": "2.8e7, 3.0e8, 4.5e9, 2.0e10", "PBEsol": "1.0e7, 1.3e8, 2.5e9, 1.3e10", "RPBE": "6.0e7, 5.5e8, 7.0e9, 2.9e10", "fastest_over_slowest": "6, 4.2, 2.8, 2.2"}}, "routes_in_r²SCAN+rVV10": {"barrier for hopping, in the easiest direction": "Routes of this height span the whole plane. On the corrected potential one of them has 2 moves, of 1.6 and 1.6 Å, and advances by (-1.4, -2.4) Å."}, "sites_and_saddles_in_r²SCAN+rVV10": {"lowest site": {"place": "an hcp hollow (above an atom of the second layer)", "nearest_neighbours_A": "3 Ru at 2.36", "height_over_the_clean_slab's_outermost_atom_A": 1.66, "most_displaced_atom_of_the_slab": "Ru, by 0.14 Å", "adatom's_Bader_charge_e": 0.01, "adatom's_Hirshfeld_moment_muB": 0.57, "cell's_moment_muB": 2.27, "change_in_the_work_function_eV": -0.2, "atoms_around_the_adatom_A": "Ni 0.00 0.00 0.00; Ru 0.00 1.72 -1.62; Ru 1.49 -0.86 -1.62; Ru -1.49 -0.86 -1.62; Ru -2.74 1.58 -1.65; Ru 0.00 -3.16 -1.65; Ru 2.74 1.58 -1.65; Ru 0.00 0.00 -3.67"}, "saddle of the hop": {"energy_over_the_lowest_site_eV": 0.305, "place": "a bridge", "nearest_neighbours_A": "2 Ru at 2.35", "height_over_the_clean_slab's_outermost_atom_A": 1.83, "most_displaced_atom_of_the_slab": "Ru, by 0.12 Å", "adatom's_Bader_charge_e": 0.08, "adatom's_Hirshfeld_moment_muB": 1.06, "cell's_moment_muB": 2.65, "change_in_the_work_function_eV": -0.31, "adatom's_rough_share_of_the_motion_along_the_path": 0.96, "atoms_around_the_adatom_A": "Ni 0.00 0.00 0.00; Ru -0.64 -1.35 -1.82; Ru 0.85 1.23 -1.82; Ru -1.91 1.11 -1.78; Ru 2.16 -1.25 -1.80; Ru 0.80 -0.46 -3.86; Ru -3.30 -1.26 -1.82; Ru -0.56 3.49 -1.82; Ru 0.81 -3.64 -1.83; Ru 3.55 1.12 -1.83"}, "other site 1": {"energy_over_the_lowest_site_eV": 0.207, "place": "an fcc hollow (above no atom of the second layer)", "nearest_neighbours_A": "3 Ru at 2.40", "height_over_the_clean_slab's_outermost_atom_A": 1.74, "most_displaced_atom_of_the_slab": "Ru, by 0.12 Å", "adatom's_Bader_charge_e": 0.04, "adatom's_Hirshfeld_moment_muB": 0.95, "cell's_moment_muB": 2.94, "change_in_the_work_function_eV": -0.24, "atoms_around_the_adatom_A": "Ni 0.00 0.00 0.00; Ru 1.47 0.84 -1.70; Ru -1.47 0.84 -1.70; Ru 0.00 -1.69 -1.70; Ru 0.00 3.15 -1.73; Ru 2.73 -1.58 -1.73; Ru -2.73 -1.58 -1.73; Ru 0.00 1.57 -3.76; Ru 1.36 -0.79 -3.76; Ru -1.36 -0.79 -3.76"}}, "clean_surface": {"work_function_eV": {"r²SCAN+rVV10": 5.08, "PBEsol": 5.12, "RPBE": 4.78}, "top_layer's_d_band_centre_from_the_Fermi_level_eV": {"r²SCAN+rVV10": {"Ru": -1.52}}}, "free_atom": {"moment_muB": {"r²SCAN+rVV10": 2.0, "PBEsol": 2.0, "RPBE": 2.0}}, "run_times": ["r²SCAN+rVV10 relaxation of a bulk metal in the DFT code (2 atoms): 12 s on 8 vCPUs (AMD EPYC).", "r²SCAN+rVV10 relaxation of a clean slab (64 atoms): 827 s on 16 vCPUs (AMD EPYC).", "search for sites and paths on the learned potential PET-OMat-S v1.0.0 (65 atoms): 169 s on 8 vCPUs (AMD EPYC).", "r²SCAN+rVV10 single points that steer the search in the DFT code, 3 runs (65 atoms): 23 to 30 s each on one H100.", "search for sites and paths on the learned potential PET-OMat-S v1.0.0, corrected to the DFT points so far, 4 runs (65 atoms): 89 to 168 s each on 8 vCPUs (AMD EPYC).", "r²SCAN+rVV10 points that settle a minimum, and its search for lower states, in the DFT code, 2 runs (65 atoms): 57 to 61 s each on one H100.", "r²SCAN+rVV10 points that settle a saddle, and its search for lower states, in the DFT code (65 atoms): 64 s on one H100.", "r²SCAN+rVV10 single point of a clean slab, with the search for lower states, in the DFT code (64 atoms): 2,010 s on 16 vCPUs (Intel Xeon 6975P-C).", "r²SCAN+rVV10 states of a free atom in the DFT code (1 atoms): 150 s on 8 vCPUs (AMD EPYC).", "r²SCAN+rVV10 single points for the adatom's vibrations in the DFT code, 2 runs (65 atoms): 54 to 57 s each on one H100.", "PBEsol relaxation of a bulk metal in the DFT code (2 atoms): 8 s on 8 vCPUs (AMD EPYC).", "PBEsol relaxation of a clean slab, 2 runs (64 atoms): 13 to 172 s each on 16 vCPUs (AMD EPYC).", "PBEsol single point of a clean slab, with the search for lower states, in the DFT code (64 atoms): 170 s on 16 vCPUs (AMD EPYC).", "PBEsol states of a free atom in the DFT code (1 atoms): 58 s on 8 vCPUs (AMD EPYC).", "PBEsol points that settle a minimum, and its search for lower states, in the DFT code, 2 runs (65 atoms): 33 to 35 s each on one H100.", "PBEsol points that settle a saddle, and its search for lower states, in the DFT code (65 atoms): 51 s on one H100.", "RPBE relaxation of a bulk metal in the DFT code (2 atoms): 8 s on 8 vCPUs (AMD EPYC).", "RPBE relaxation of a clean slab, 2 runs (64 atoms): 19 to 198 s each on 16 vCPUs (AMD EPYC).", "RPBE single point of a clean slab, with the search for lower states, in the DFT code (64 atoms): 254 s on 16 vCPUs (AMD EPYC).", "RPBE states of a free atom in the DFT code (1 atoms): 18 s on 8 vCPUs (AMD EPYC).", "RPBE points that settle a minimum, and its search for lower states, in the DFT code, 2 runs (65 atoms): 31 to 38 s each on one H100.", "RPBE points that settle a saddle, and its search for lower states, in the DFT code (65 atoms): 56 s on one H100."]}